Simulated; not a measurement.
{"formula": "ZnGa2SiAs4", "space_group": "I-42m", "property": "point defect", "of": {"defect": "O on As's site"}, "method": {"name": "HSE06 supercell at one k-point, with the atoms held where r²SCAN left them after a search in PBEsol, and corrected for its size", "program": "VASP 6.6.1, with our DFT code for the band gap and the permittivities, and pydefect 0.10.1 for the correction", "known_error": "Twenty donors' levels were 0.13 eV from measured ones on average, but the eight deeper than 0.1 eV were 0.3 off and the worst 1.2."}, "notes": ["Only the nearest neighbours are listed, so longer bonds may be left out.", "The remaining notes are on the crystal's structure and ground state.", "The gap in r²SCAN is typically 20 to 30% too narrow, by our tests."], "caution": "Some of these results are doubtful; see the notes after them.", "structure": {"cell": {"a": 5.637, "c": 11.126}, "sites": [["Zn", "2a", 0, 0, 0], ["Ga", "4d", 0, 0.5, 0.25], ["Si", "2b", 0, 0, 0.5], ["As", "8i", 0.2435, 0.2435, 0.3781]], "relaxed_in": "r²SCAN", "starting_structure": "a calculated one from the Alexandria database"}, "values": {"host_band_gap_eV": 1.68, "stable_charges": [1, -1], "transition_levels": [{"charges": "+1/-1", "above_valence_band_eV": 0.9, "below_conduction_band_eV": 0.77}]}, "ground_state": {"method": "r²SCAN", "program": "our DFT code", "energy_above_hull_meV_per_atom": 1, "magnetic_order": "none"}, "notes_on_the_results": {"notes": ["Charges from +1 to −3 were calculated, in a supercell of 48 atoms whose images lie 10.5 Å apart. There, at one mean-value k-point, away from Γ, VASP relaxed 17 defect structures with PBEsol, and then, with r²SCAN, the best at each charge that the defect held. A relaxation stops, often at its first step in the second functional, once it is predicted to gain under 4 meV more in the first or 8 meV in the second, and that gain is counted. One that runs out of steps may have up to 50 meV left. The size correction (after Kumagai and Oba) uses a static permittivity of 13.1.", "VASP then ran HSE06 on five of the defect's structures and on the perfect cell, with the atoms held. Those are the states that were stable in r²SCAN or might become so, and the hybrid hasn't tested any other charge. The valence-band top is the perfect cell's highest level, moved by r²SCAN's step from its k-point to the true top, and the gap of 1.7 eV is HSE06's by our DFT code.", "As the Fermi level rises through the gap, the defect's charge goes from +1 to −1. (+1/−1) lies 0.90 eV above the valence-band top and 0.77 eV below the conduction-band bottom. It takes more than one electron at once (negative U), and there the charge 0 lies 0.12 eV higher.", "Counting from the valence-band top, the study from r²SCAN's energies, in the same gap, has (+1/−1) at 0.79 eV.", "At a charge of +1, it has 1 Si at 1.72 Å and 2 Ga at 2.14 to 2.27 Å, where As had 1 Si at 2.37 Å, 1 Zn at 2.45 Å and 2 Ga at 2.45 Å (of which 1 Zn is now 3.45 Å away), and lies 0.6 Å off the site. At a charge of −1, it has 1 Si at 1.63 Å, 1 Zn at 2.04 Å and 1 Ga at 2.52 Å, where As had 1 Si at 2.37 Å, 1 Zn at 2.45 Å and 2 Ga at 2.45 Å (of which 1 Ga is now 2.93 Å away), and lies 0.9 Å off the site, and one Ga atom has moved 0.8 Å towards the defect's site.", "At a charge of −2, HSE06 leaves a force of 0.7 eV/Å, net of any in the perfect cell, on an atom of a localised state that misses being stable by 0.49 eV, so that state might gain up to some tenths of an eV by relaxing."]}, "run_times": {"this_property": ["Our DFT code, r²SCAN single point (8 atoms, 75 k-points): 11 s on 4 vCPUs (AMD EPYC).", "Our DFT code, HSE06 single point with band energies (8 atoms, 5×5×5 k-mesh, bands at 3 k-points): 82 s on 16 vCPUs (AMD EPYC).", "Our DFT code, r²SCAN single point with band energies (8 atoms, 5×5×5 k-mesh, bands at 4 k-points): 11 s on 4 vCPUs (AMD EPYC).", "Our DFT code, r²SCAN DFPT Γ-point phonons, permittivity and Born charges with their ground state (8 atoms, 147 k-points, 8×8×8 k-mesh for the density and further k-points of its own for the field's response): 42 s on 16 vCPUs (AMD EPYC).", "pydefect, finite-size charge corrections, 24 runs: 1 to 3 s each on 4 vCPUs, summing to 55 s.", "Its runs, timed or not, include those on the perfect crystal, and the semilocal search for the defect's structures."]}}